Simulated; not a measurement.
{"film": "fluorosilicate glass (SiOF) with 7% F", "guest": "Ni", "charge": "+1", "method": "Plane-wave PAW DFT in our DFT code, at Γ, in fixed periodic cells with one added atom of the guest. Many starts were proposed by a learned potential, and r²SCAN found every structure here, with a cutoff of 330 eV, coarse grids and a held total spin. Energies are single points at those structures, with a free spin and the program's search for lower electronic states, in r²SCAN, r²SCAN+rVV10 and PBEsol at 570 eV, and in HSE06 and DD-PBE0 at 510 eV. (The cutoffs are smooth, and the program's warnings quote their upper ends, 10% higher.) Another method may prefer another site, spin or path than r²SCAN's. DD-PBE0 is PBE0 with 1/ε∞ of exact exchange, here 0.48. A full shell with a wide gap was tested for a magnetic state only in r²SCAN. There is no spin–orbit coupling, and no thermal or zero-point term. A cell's highest filled and lowest empty Kohn–Sham levels are given where they lie at the guest, shifted for its images, which can put them outside the gap.", "cells": "The film is modelled by 5 periodic cells, with no surface, which were chosen from 12 for a low energy and a wide gap. Each was built from chosen groups, with no dangling bond, by Wooten, Winer and Weaire's bond switching on our own rough springs, at a chosen 2.1 g/cm³, so its chemistry is assumed, and a deposited film has more defects. The learned potential PET-MAD-S 1.6 then relaxed each, with or without a brief anneal, and kept whichever of 50 or more local disturbances lowered it, and r²SCAN+rVV10 relaxed it to zero stress. This record uses 3 of them.", "check_against_measurements": "This film and charge haven't been checked. In the method's main check, which it missed, singly charged ions' barriers in SiO₂ and As₂Se₃ were about a quarter too low. Six looser comparisons were from 56% too low to 31% too high, and four disputed or doubtful measurements were missed by factors of 2 to 9.", "known_errors": "Cells' barriers scatter by a median 21% of their mean. A missed chain leaves a barrier too high, and a missed site too low. Searched twice as hard from another seed, 11 barriers under 2.8 eV moved by a mean of 7% (37% at worst). Higher ones are usually too high: 11 moved by a mean of 12% (39% at worst), mostly downwards. The RPA, at r²SCAN's structures, differed from 113 full shells' barriers by a mean of 4%, and VASP's r²SCAN from 14 barriers by 1%. In cells four times as large, 9 barriers at charge +1 moved by a mean of 1.4%, and 3 other saddles weren't found again. Real films have rarer and deeper traps, and other defects, than a few small cells do.", "film_alone": {"atoms_in_a_cell": {"Si": 36, "F": 8, "O": 68}, "density_g_per_cm3": 2.2, "r²SCAN_permittivity_at_Γ_as_a_median_of_three_cells": {"static": 3.58, "optical": 2.07}, "gap_at_Γ_eV": {"r²SCAN": 6.57, "r²SCAN+rVV10": 6.45, "PBEsol": 5.86, "HSE06": 7.68, "DD-PBE0": 10.86}}, "definitions": "A cell's barrier is the highest top on the lowest chain of hops found that takes the guest from its lowest site to a site at least 10 Å away, and counts from the lowest site. The search, in r²SCAN, pulled the guest from the low sites in many directions, ran elastic bands between some of them, converged the saddles that mattered, and relaxed to both sides of each. The other methods were run only at the first site and r²SCAN's one or two highest tops, so they can miss their own highest. It's that atom's own barrier, with no field and no other defect. The charge is the whole cell's, and the barrier has no correction for its images. The film's strain energy is that of its atoms as they stand, with the guest taken away, over the untouched film. Its lasting change compares the last site with the first, each emptied and relaxed. Two of the film's atoms count as bonded up to 0.33 Å over their covalent radii's sum, unless both are Si, Ge, B or P and they share two or more N, O or C neighbours. A bond is listed as broken or made only if their distance also changes by over 0.5 Å, and a metal's contacts with metals, Si or Ge aren't listed.", "this_charge's_mean_energy_over_the_stablest_at_mid-gap_eV": {"r²SCAN": 0.0, "HSE06": 0.0}, "mean_barrier_eV": {"r²SCAN": 0.74, "r²SCAN+rVV10": 0.76, "PBEsol": 0.83, "HSE06": 0.61, "DD-PBE0": 0.63}, "methods_spread_percent_of_r²SCAN's": 30, "methods_agree_on_the_cells'_order": true, "rates": {"about": "log₁₀ of the rate a second of such a move, from each method's mean barrier, with an assumed prefactor of 10¹³ a second, no field, and the film and the charge unchanged. An error of 0.2 eV is 1.5 powers of ten at 400 °C.", "100 °C": {"r²SCAN": 3.0, "r²SCAN+rVV10": 2.7, "PBEsol": 1.8, "HSE06": 4.8, "DD-PBE0": 4.5, "r²SCAN's_slowest_and_fastest_cells": [1.4, 4.1]}, "400 °C": {"r²SCAN": 7.5, "r²SCAN+rVV10": 7.3, "PBEsol": 6.8, "HSE06": 8.4, "DD-PBE0": 8.3, "r²SCAN's_slowest_and_fastest_cells": [6.6, 8.1]}}, "by_cell": {"cell 1": {"search": "193 pulls and 10 bands met 93 sites and 28 converged saddles, in 6,042 force calls, of which the last 4,068 gained little or nothing.", "barrier_eV": {"r²SCAN": 0.86, "r²SCAN+rVV10": 0.88, "PBEsol": 1.01, "HSE06": 0.69, "DD-PBE0": 0.77}, "r²SCAN": {"lowest_site": {"film's_bonds_changed": "none", "neighbours_Å": "O 2.02, O 2.04, O 2.12, O 2.14", "guest's_Bader_charge_e": 0.76, "cell's_moment_μB": 1.0, "guest's_Hirshfeld_moment_μB": 0.93, "highest_filled_level": {"over_the_film's_valence_edge_eV": 2.73, "share_on_the_guest": 0.91}, "lowest_empty_level": {"over_the_film's_valence_edge_eV": 5.0, "share_on_the_guest": 0.86}, "film's_strain_energy_eV": 0.56, "atoms_within_3.6_Å_of_the_guest_xyz": "O 0.06 1.10 -1.69; O 0.47 1.51 1.27; O 0.15 -1.45 1.53; O -0.82 -1.83 -0.77; Si -1.08 -2.26 0.79; O 2.80 0.68 0.33; O 1.16 -1.19 -2.38; Si 2.06 1.22 1.67; Si -0.85 1.88 2.21; O -1.79 0.58 2.37; Si 1.04 0.36 -2.84; Si 0.23 -2.42 -1.90; Si -1.00 2.37 -1.89; O -2.25 2.16 -0.89; O -2.48 -1.72 1.32; Si 1.08 -1.30 2.88; O 1.98 0.02 2.75"}, "highest_top": {"distance_from_the_lowest_site_Å": 10.1, "film's_bonds_changed_since_then": "none", "neighbours_Å": "O 1.98, F 1.99, O 2.45", "guest's_Bader_charge_e": 0.81, "cell's_moment_μB": 1.0, "guest's_Hirshfeld_moment_μB": 0.96, "highest_filled_level": {"over_the_film's_valence_edge_eV": 2.37, "share_on_the_guest": 0.94}, "lowest_empty_level": {"over_the_film's_valence_edge_eV": 3.64, "share_on_the_guest": 0.86}, "film's_strain_energy_eV": 0.56, "atoms_within_3.6_Å_of_the_guest_xyz": "O 1.26 0.31 1.49; F -1.09 -1.17 -1.18; O 0.15 2.38 0.57; Si 1.62 1.85 0.99; O -2.84 -0.10 0.18; O 2.30 -0.30 -1.83; Si -2.50 -1.55 -0.43; F -0.40 -1.22 2.68; Si 0.87 -0.34 2.97; O 2.62 1.75 -0.24; O -2.17 -2.68 0.64"}, "hops": [{"top_eV": 0.67, "top_is": "the highest point of a pull or a band, as no saddle converged", "neighbours_at_the_top_Å": "O 2.05, O 2.08, O 2.09", "next_site_eV": 0.38, "neighbours_there_Å": "O 1.99, O 2.02, O 2.03", "guest_moves_Å": 2.6, "film's_largest_move_Å": 0.3}, {"top_eV": 0.77, "neighbours_at_the_top_Å": "O 2.03, O 2.06, O 2.08", "next_site_eV": 0.4, "neighbours_there_Å": "O 2.02, O 2.04, O 2.20, O 2.24", "guest_moves_Å": 2.0, "film's_largest_move_Å": 0.4}, {"top_eV": 0.85, "neighbours_at_the_top_Å": "O 2.16, O 2.23, O 2.42, O 2.47", "next_site_eV": 0.45, "neighbours_there_Å": "O 2.09, O 2.12, O 2.14, O 2.18", "guest_moves_Å": 2.4, "film's_largest_move_Å": 0.4, "lesser_sites_passed": 1}, {"top_eV": 0.62, "neighbours_at_the_top_Å": "O 2.01, O 2.01, O 2.19", "next_site_eV": 0.34, "neighbours_there_Å": "O 1.94, O 1.97, O 2.16", "guest_moves_Å": 1.2, "film's_largest_move_Å": 0.3}, {"top_eV": 0.66, "neighbours_at_the_top_Å": "O 1.98, O 1.99, O 2.46", "next_site_eV": 0.36, "neighbours_there_Å": "O 1.95, O 2.00, O 2.13", "guest_moves_Å": 3.3, "film's_largest_move_Å": 0.3, "lesser_sites_passed": 1}, {"top_eV": 0.86, "neighbours_at_the_top_Å": "O 1.98, F 1.99, O 2.45", "next_site_eV": 0.31, "neighbours_there_Å": "F 1.99, O 2.01, O 2.13, O 2.49", "guest_moves_Å": 2.8, "film's_largest_move_Å": 0.5}], "film's_bonds_changed_at_the_end": "none", "lasting_change_in_the_film_eV": 0.0}}, "cell 2": {"search": "390 pulls and 35 bands met 93 sites and 33 converged saddles, in 8,884 force calls, of which the last 3,718 gained little or nothing.", "barrier_eV": {"r²SCAN": 0.66, "r²SCAN+rVV10": 0.67, "PBEsol": 0.75, "HSE06": 0.57, "DD-PBE0": 0.55}, "r²SCAN": {"lowest_site": {"film's_bonds_changed": "none", "neighbours_Å": "O 2.04, F 2.07, O 2.08, O 2.13", "guest's_Bader_charge_e": 0.78, "cell's_moment_μB": 1.0, "guest's_Hirshfeld_moment_μB": 0.94, "highest_filled_level": {"over_the_film's_valence_edge_eV": 2.79, "share_on_the_guest": 0.92}, "lowest_empty_level": {"over_the_film's_valence_edge_eV": 4.98, "share_on_the_guest": 0.87}, "film's_strain_energy_eV": 0.57, "atoms_within_3.6_Å_of_the_guest_xyz": "O 1.87 -0.83 0.06; F -1.51 1.42 0.03; O -0.86 -1.63 0.96; O 1.21 1.14 -1.33; Si 2.16 -0.20 -1.44; O -1.63 0.45 2.38; Si -1.27 -1.13 2.50; O 0.13 -2.87 -1.12; Si -2.46 1.36 1.33; Si 2.76 -0.58 1.43; O 2.28 0.84 2.05; Si -0.49 -3.13 0.32; O 1.66 -1.25 -2.52; O -3.13 -0.71 -1.27; Si 1.22 2.74 -1.78; F -1.41 -1.14 -3.07"}, "highest_top": {"distance_from_the_lowest_site_Å": 4.6, "film's_bonds_changed_since_then": "none", "neighbours_Å": "O 2.01, F 2.03, F 2.26, O 2.45", "guest's_Bader_charge_e": 0.82, "cell's_moment_μB": 1.0, "guest's_Hirshfeld_moment_μB": 0.97, "highest_filled_level": {"over_the_film's_valence_edge_eV": 2.73, "share_on_the_guest": 0.94}, "lowest_empty_level": {"over_the_film's_valence_edge_eV": 4.24, "share_on_the_guest": 0.89}, "film's_strain_energy_eV": 0.5, "atoms_within_3.6_Å_of_the_guest_xyz": "O 1.03 1.72 0.14; F -1.33 0.78 -1.32; F 1.28 -1.80 0.47; O 0.31 -0.56 2.37; Si 0.59 -2.09 1.89; Si 2.62 1.34 0.23; O 2.93 0.07 -0.70; Si 0.27 3.22 0.27; O 0.41 -2.19 -2.43; O -0.80 -2.84 1.56; O -1.08 2.97 1.11; Si -1.29 1.00 -2.93; O -2.23 -0.13 2.51; Si -0.86 0.14 3.28; O -0.04 0.15 -3.46"}, "hops": [{"top_eV": 0.62, "neighbours_at_the_top_Å": "O 1.99, F 2.09, F 2.17", "next_site_eV": 0.19, "neighbours_there_Å": "O 1.93, O 1.95, F 2.07", "guest_moves_Å": 3.3, "film's_largest_move_Å": 0.2, "lesser_sites_passed": 3}, {"top_eV": 0.66, "neighbours_at_the_top_Å": "O 2.01, F 2.03, F 2.26, O 2.45", "next_site_eV": 0.31, "neighbours_there_Å": "O 2.07, O 2.08, F 2.09, O 2.28", "guest_moves_Å": 3.3, "film's_largest_move_Å": 0.3, "lesser_sites_passed": 3}, {"top_eV": 0.57, "neighbours_at_the_top_Å": "O 2.00, O 2.09, F 2.15, O 2.24", "next_site_eV": 0.01, "neighbours_there_Å": "O 1.95, O 1.97, F 2.11", "guest_moves_Å": 2.6, "film's_largest_move_Å": 0.4, "lesser_sites_passed": 1}, {"top_eV": 0.6, "neighbours_at_the_top_Å": "O 1.92, F 1.97, O 2.47", "next_site_eV": 0.29, "neighbours_there_Å": "O 1.96, O 2.05, O 2.13", "guest_moves_Å": 3.0, "film's_largest_move_Å": 0.3, "lesser_sites_passed": 2}, {"top_eV": 0.61, "neighbours_at_the_top_Å": "O 1.97, O 1.99", "next_site_eV": 0.16, "neighbours_there_Å": "O 1.97, O 2.04, O 2.10", "guest_moves_Å": 2.5, "film's_largest_move_Å": 0.5, "lesser_sites_passed": 1}, {"top_eV": 0.6, "neighbours_at_the_top_Å": "O 2.05, O 2.19, O 2.27", "next_site_eV": 0.16, "neighbours_there_Å": "O 1.97, O 2.10, O 2.13", "guest_moves_Å": 3.7, "film's_largest_move_Å": 0.6, "lesser_sites_passed": 4}], "film's_bonds_changed_at_the_end": "none", "lasting_change_in_the_film_eV": 0.0}}, "cell 3": {"search": "333 pulls and 21 bands met 116 sites and 31 converged saddles, in 9,763 force calls, of which the last 3,889 gained little or nothing.", "barrier_eV": {"r²SCAN": 0.72, "r²SCAN+rVV10": 0.73, "PBEsol": 0.75, "HSE06": 0.57, "DD-PBE0": 0.58}, "r²SCAN": {"lowest_site": {"film's_bonds_changed": "none", "neighbours_Å": "O 1.92, O 1.98, O 2.07", "guest's_Bader_charge_e": 0.75, "cell's_moment_μB": 1.0, "guest's_Hirshfeld_moment_μB": 0.95, "highest_filled_level": {"over_the_film's_valence_edge_eV": 2.21, "share_on_the_guest": 0.9}, "lowest_empty_level": {"over_the_film's_valence_edge_eV": 4.02, "share_on_the_guest": 0.86}, "film's_strain_energy_eV": 0.61, "atoms_within_3.6_Å_of_the_guest_xyz": "O -0.66 1.50 0.99; O -0.35 -1.41 -1.34; O 1.89 -0.82 0.23; O 0.20 -2.67 0.91; Si -0.47 2.80 -0.06; Si -0.46 -2.87 -0.55; Si 1.68 -2.09 1.26; O 1.04 2.84 -0.58; O -1.84 0.45 -2.45; Si -1.02 1.31 2.62; Si -1.19 -0.97 -2.73; O 2.55 0.97 -1.57; Si 3.04 -0.39 -0.90; O -1.49 2.72 -1.30; O -2.14 0.14 2.77; O 0.34 0.93 3.36; F 1.66 -1.57 2.74"}, "highest_top": {"distance_from_the_lowest_site_Å": 8.9, "film's_bonds_changed_since_then": "none", "neighbours_Å": "O 2.05, O 2.06, O 2.29", "guest's_Bader_charge_e": 0.77, "cell's_moment_μB": 1.0, "guest's_Hirshfeld_moment_μB": 0.96, "highest_filled_level": {"over_the_film's_valence_edge_eV": 2.32, "share_on_the_guest": 0.94}, "lowest_empty_level": {"over_the_film's_valence_edge_eV": 3.83, "share_on_the_guest": 0.85}, "film's_strain_energy_eV": 0.69, "atoms_within_3.6_Å_of_the_guest_xyz": "O 0.88 0.94 -1.60; O -0.40 -1.89 0.71; O 0.91 -1.58 -1.39; Si 1.05 -2.34 0.06; O 0.27 0.80 2.58; Si 1.42 -0.42 -2.40; O 2.18 -1.78 1.04; O 0.62 3.13 -0.40; Si -1.47 -2.15 1.92; Si 1.59 2.43 -1.48; O 2.49 1.72 1.45; O -3.35 -0.26 -0.79; Si 1.87 1.14 2.80; O -2.87 -1.52 1.46; F -1.97 -0.52 -2.93"}, "hops": [{"top_eV": 0.55, "neighbours_at_the_top_Å": "O 1.98, O 2.06, O 2.08", "next_site_eV": 0.33, "neighbours_there_Å": "O 2.08, O 2.13, O 2.22", "guest_moves_Å": 3.7, "film's_largest_move_Å": 0.5, "lesser_sites_passed": 2}, {"top_eV": 0.47, "neighbours_at_the_top_Å": "O 1.98, O 1.99", "next_site_eV": 0.28, "neighbours_there_Å": "O 1.95, O 2.01, O 2.16", "guest_moves_Å": 1.6, "film's_largest_move_Å": 0.4, "lesser_sites_passed": 1}, {"top_eV": 0.57, "neighbours_at_the_top_Å": "O 2.05, O 2.15, O 2.29, O 2.42", "next_site_eV": 0.4, "neighbours_there_Å": "O 2.01, O 2.04, O 2.37", "guest_moves_Å": 1.4, "film's_largest_move_Å": 0.4}, {"top_eV": 0.53, "neighbours_at_the_top_Å": "O 1.96, O 1.99", "next_site_eV": 0.22, "neighbours_there_Å": "O 2.09, O 2.10, O 2.18, O 2.28", "guest_moves_Å": 1.7, "film's_largest_move_Å": 0.3}, {"top_eV": 0.42, "neighbours_at_the_top_Å": "O 2.06, O 2.07, O 2.19, O 2.34", "next_site_eV": 0.01, "neighbours_there_Å": "O 1.99, O 2.02, O 2.09", "guest_moves_Å": 1.8, "film's_largest_move_Å": 0.3}, {"top_eV": 0.72, "neighbours_at_the_top_Å": "O 2.05, O 2.06, O 2.29", "next_site_eV": 0.05, "neighbours_there_Å": "O 1.98, O 2.00, O 2.07, F 2.19", "guest_moves_Å": 4.3, "film's_largest_move_Å": 0.4, "lesser_sites_passed": 2}], "film's_bonds_changed_at_the_end": "none", "lasting_change_in_the_film_eV": 0.0}}}, "run_times": ["further relaxations at one charge, in r²SCAN at the searches' cutoff, in our DFT code, 3 runs (113 atoms): 139 to 152 s each on one H100.", "a stretch of the search for hops, in r²SCAN at the searches' cutoff, in our DFT code, 3 runs (113 atoms): 2,081 to 3,381 s each on one H100.", "bands that could complete a lower chain, in r²SCAN at the searches' cutoff, in our DFT code, 3 runs (113 atoms): 25 to 128 s each on one H100.", "single points in r²SCAN, with the search for lower states, in our DFT code, 9 runs (112 to 113 atoms): 147 to 1,254 s each on 8 vCPUs (AMD EPYC, AMD EPYC 9755, Intel Xeon).", "single points in r²SCAN, then r²SCAN+rVV10, then PBEsol, with the search for lower states, in our DFT code, 9 runs (113 atoms): 194 to 899 s each on 8 vCPUs (AMD EPYC, AMD EPYC 9755, Intel Xeon).", "single points in HSE06, then DD-PBE0, with the search for lower states, in our DFT code, 8 runs (113 atoms): 29 to 48 s each on one H100.", "relaxations of the film with the guest taken out, in r²SCAN at the searches' cutoff, in our DFT code, 3 runs (112 atoms): 170 to 482 s each on 4 vCPUs (AMD EPYC 9755, Intel Xeon).", "single points in HSE06, then DD-PBE0, with the search for lower states, in our DFT code (113 atoms): 1,190 s on 16 vCPUs (AMD EPYC 9755)."]}